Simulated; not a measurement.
{"material": "amorphous SiO₂/largely crystalline HfO₂ with an oxide layer of 75% Tc and 25% Nb", "family": "dipole layers between amorphous silica and largely crystalline hafnia", "design": {"dopant": "Nb", "codopant": "Tc", "share": 75}, "added_cations_1e14_per_cm2": {"Nb": 1.81, "Tc": 5.44}, "method": "Learned potentials made this structure. NEP89 quenched the two films, and PET-MAD relaxed them, and then, with every mass set to 25 u, melted the middle of the stack at 5000 K, held it at 3200 K for 4.5 ps, cooled it to 1400 K in 9 ps and then to 100 K, and relaxed it. r²SCAN at 500 eV (PAW, Γ point, dipole correction) then relaxed it for up to 12 steps, towards 0.12 eV/Å. Atoms tagged 0 stayed where the potentials put them, and those tagged 2 moved as one body. The undoped stacks' and crystalline oxides' values were calculated beforehand in the DFT code, with the same PAW files. A threshold shift is the vacuum step of a blank, which is the same stack with a layer of HfO₂, less this stack's. In trials with Tc alone, no chain of bonds joined the silica to the hafnia in 8 of 11 cells. The shift of such a cell is that of two separate faces with the oxide between them, and not of a bonded gate stack.", "check_against_measurements": "This method missed its check: for six elements, differences between mean shifts were 0.32 V off, where 0.25 was allowed and predicting no change gives 0.44. That supports a large change's direction, and not its size. The other quantities are unchecked. No measured shift was compared for Nb. No measured shift was compared for Tc.", "limits": "There is no silicon channel, gate metal or fixed charge, and the layer was put at the interface by hand. The potentials have no explicit long-range electrostatics. PET-MAD's energies favour large dipoles more than r²SCAN's do, so it probably exaggerates differences between layers. The slab's free faces can set its gap. The melt's height is fixed by an assumed volume for each oxide, which the added thickness mostly repeats.", "note": "This is one small glass. Its step scatters from glass to glass by 0.6 to 1.2 V, depending on the layer, so only the mean of many is a prediction. A state's shares are as the DFT code divides it among the atoms, and another division would give other shares.", "zero_of_the_shifts": "The blank only adds HfO₂ to HfO₂, which should shift nothing, yet its vacuum step lies 0.26 ± 0.05 V from that of the stack with no layer, for an unknown cause. So the zero of these shifts is unsure by about that much, and those from the blank were mostly more negative than the measured ones.", "r2SCAN": {"vacuum_step_hafnia_less_silica_eV": -2.519, "slab_gap_eV": 0.628, "highest_filled_state_shares": {"Si": 0.03, "O": 0.97, "Hf": 0.0, "Tc": 0.0, "Nb": 0.0}, "lowest_empty_state_shares": {"Si": 0.0, "O": 0.5, "Hf": 0.01, "Tc": 0.49, "Nb": 0.01}, "threshold_shift_V": 0.687, "largest_force_left_eV_per_angstrom": 0.436, "dopants": {"Nb": {"effective_coordination_number": 4.79, "oxygen_bond_angstrom": 1.927, "share_of_its_oxygens_on_Si": 0.0, "share_of_its_oxygens_on_Hf": 0.8}, "Tc": {"effective_coordination_number": 3.88, "oxygen_bond_angstrom": 1.716, "share_of_its_oxygens_on_Si": 0.0, "share_of_its_oxygens_on_Hf": 0.26}}, "Si_O_Si_bridges": 48, "oxygens_on_one_Si": 0, "O_O_bonds": 0}, "structure_from_the_learned_potentials": {"cell_angstrom": [10.5, 10.5, 32.0], "elements": "Si O O O O Si O Si O O O O O O O O Si O O O O Si Si O Si Si Si Si O O O O O O O O O Si O O O Si Si O O O Si O Si Si Si Si O O Si O O O O O O O Si Si O O Si Si O Si O O Hf O O O Hf O O Hf O Hf Hf Hf O O O Hf Hf Hf O O O O O O O O O O O Hf O Hf Hf O O O Hf Hf O Hf O Hf O O O O O Hf Hf O O O O O Hf O O O O Hf Hf O Hf O O O O O O O Hf Hf O O O Tc O O O O O Tc O O O O O Nb Tc O O Tc O O O Tc O O O O O Tc O O O Nb", "tags": "1111100110011010000000000111011101111111110010011001101101101011000000012121111111212112121212121221222211211111112122222122211122122111222212221111111111111111111111111111111111", "positions_angstrom": [[1.604, 9.454, 11.474], [6.157, 3.742, 11.404], [8.377, 10.276, 13.104], [2.22, 7.937, 11.293], [3.905, 0.258, 10.193], [8.188, 0.898, 6.901], [1.486, 5.811, 5.252], [3.563, 1.019, 11.568], [0.216, 6.369, 11.668], [5.612, 6.841, 7.249], [10.018, 4.666, 8.512], [8.222, 3.462, 9.791], [9.661, 4.914, 13.461], [2.063, 1.444, 7.872], [8.666, 9.094, 10.604], [3.98, 1.221, 5.924], [5.26, 0.381, 6.494], [0.76, 6.857, 7.568], [5.217, 0.581, 8.095], [10.128, 4.132, 6.005], [8.543, 2.496, 7.228], [6.962, 6.324, 8.047], [1.515, 7.2, 6.162], [6.756, 0.891, 6.089], [4.861, 9.972, 9.203], [1.759, 6.365, 11.221], [9.428, 2.53, 10.388], [8.36, 1.405, 12.913], [9.312, 0.175, 5.927], [2.83, 2.489, 11.446], [8.137, 5.551, 11.433], [1.749, 5.801, 9.715], [3.102, 7.544, 6.375], [0.19, 9.37, 12.242], [5.016, 1.32, 12.199], [2.611, 10.426, 12.322], [6.235, 9.43, 9.858], [10.421, 3.516, 13.038], [1.371, 10.258, 10.075], [10.349, 1.743, 9.304], [6.533, 5.475, 9.381], [5.654, 2.76, 12.613], [1.259, 4.335, 5.966], [4.125, 8.691, 8.51], [4.336, 3.549, 13.252], [7.865, 5.227, 7.182], [2.407, 1.551, 6.242], [8.82, 7.616, 12.858], [9.301, 6.12, 12.401], [0.943, 5.465, 8.389], [9.067, 4.085, 7.261], [7.73, 9.166, 9.271], [7.013, 2.229, 13.378], [0.387, 9.993, 7.791], [9.092, 9.096, 12.196], [9.613, 2.214, 13.615], [1.448, 0.438, 5.546], [8.598, 1.486, 11.303], [3.795, 10.346, 15.154], [7.754, 7.709, 8.48], [10.37, 3.4, 11.394], [8.077, 10.421, 8.246], [7.248, 4.558, 10.519], [2.858, 3.738, 12.544], [0.643, 8.482, 5.609], [5.111, 9.277, 6.17], [0.287, 9.986, 6.168], [4.492, 8.036, 7.053], [2.027, 2.975, 5.508], [0.948, 0.635, 8.793], [1.867, 4.512, 7.469], [2.707, 5.281, 11.999], [8.416, 9.764, 25.209], [4.485, 8.932, 17.569], [4.535, 9.757, 26.695], [5.817, 3.782, 17.146], [10.024, 0.936, 22.568], [10.366, 0.226, 18.352], [8.769, 0.878, 20.925], [2.011, 2.897, 21.432], [3.668, 6.69, 19.552], [4.723, 8.104, 22.578], [0.581, 1.002, 26.306], [7.218, 9.864, 21.18], [7.3, 1.015, 24.926], [8.919, 6.232, 23.091], [1.514, 8.882, 16.636], [5.832, 1.01, 26.32], [7.274, 2.837, 21.314], [3.173, 6.248, 25.215], [3.417, 9.914, 23.107], [1.726, 9.75, 26.734], [2.228, 0.824, 17.304], [4.535, 6.251, 26.697], [3.465, 6.277, 23.017], [1.727, 6.247, 26.734], [6.064, 5.14, 14.753], [6.98, 6.263, 26.748], [1.73, 2.748, 26.733], [5.962, 6.49, 22.461], [4.585, 4.507, 24.732], [0.583, 8.0, 26.311], [4.581, 1.005, 24.734], [0.582, 4.5, 26.31], [9.606, 2.003, 19.324], [2.662, 2.799, 19.227], [4.538, 2.759, 26.689], [1.342, 5.58, 19.282], [4.757, 4.534, 22.553], [2.309, 6.249, 21.166], [0.721, 9.661, 22.686], [9.752, 8.023, 22.564], [5.905, 2.828, 22.941], [9.961, 4.278, 22.635], [9.828, 1.014, 24.722], [6.137, 1.116, 21.063], [9.832, 8.008, 24.727], [4.585, 7.999, 24.737], [9.785, 9.763, 26.68], [5.832, 4.51, 26.322], [8.418, 6.263, 25.215], [8.538, 4.535, 21.302], [7.303, 8.011, 24.929], [6.981, 2.761, 26.742], [6.978, 9.761, 26.739], [8.295, 9.416, 16.434], [4.835, 1.117, 22.658], [8.634, 9.827, 23.007], [2.054, 1.0, 24.918], [9.786, 6.258, 26.688], [8.633, 2.603, 22.997], [8.416, 2.764, 25.211], [3.171, 9.751, 25.216], [0.029, 6.155, 16.959], [7.384, 6.114, 21.032], [6.082, 4.438, 21.0], [9.83, 4.512, 24.726], [2.058, 7.998, 24.925], [7.303, 4.517, 24.931], [2.054, 4.499, 24.92], [0.7, 2.537, 22.985], [9.788, 2.76, 26.682], [5.834, 8.007, 26.324], [3.171, 2.751, 25.212], [5.94, 9.753, 22.805], [8.242, 8.041, 21.174], [0.113, 3.216, 20.516], [4.442, 8.894, 15.699], [1.501, 3.518, 13.459], [2.872, 3.487, 16.51], [3.404, 2.802, 23.089], [1.256, 4.848, 22.162], [6.567, 6.58, 19.279], [1.274, 9.728, 18.049], [5.508, 8.636, 20.557], [0.389, 2.932, 17.714], [0.907, 0.879, 20.928], [5.951, 8.677, 14.993], [0.198, 8.232, 18.781], [2.22, 10.006, 21.476], [2.079, 2.549, 17.636], [3.336, 1.076, 21.244], [2.992, 8.206, 21.458], [0.026, 6.487, 18.592], [8.535, 1.543, 17.282], [2.377, 9.598, 19.451], [7.902, 2.82, 19.417], [6.268, 5.242, 16.427], [3.453, 7.673, 15.106], [3.401, 4.419, 21.08], [9.055, 5.99, 19.268], [0.548, 7.252, 21.341], [7.348, 9.985, 19.0], [7.565, 0.119, 17.352], [5.244, 6.59, 17.072], [7.901, 5.524, 16.734], [6.076, 0.485, 16.655], [5.064, 7.589, 18.908]]}, "structure_after_r2SCAN": {"cell_angstrom": [10.5, 10.5, 32.0], "elements": "Si O O O O Si O Si O O O O O O O O Si O O O O Si Si O Si Si Si Si O O O O O O O O O Si O O O Si Si O O O Si O Si Si Si Si O O Si O O O O O O O Si Si O O Si Si O Si O O Hf O O O Hf O O Hf O Hf Hf Hf O O O Hf Hf Hf O O O O O O O O O O O Hf O Hf Hf O O O Hf Hf O Hf O Hf O O O O O Hf Hf O O O O O Hf O O O O Hf Hf O Hf O O O O O O O Hf Hf O O O Tc O O O O O Tc O O O O O Nb Tc O O Tc O O O Tc O O O O O Tc O O O Nb", "tags": "1111100110011010000000000111011101111111110010011001101101101011000000012121111111212112121212121221222211211111112122222122211122122111222212221111111111111111111111111111111111", "positions_angstrom": [[1.586, 9.45, 11.475], [6.114, 3.732, 11.37], [8.36, 10.255, 13.096], [2.196, 7.927, 11.317], [3.889, 0.244, 10.189], [8.188, 0.898, 6.901], [1.486, 5.811, 5.252], [3.54, 1.01, 11.553], [0.177, 6.342, 11.598], [5.612, 6.841, 7.249], [10.018, 4.666, 8.512], [8.216, 3.455, 9.794], [9.684, 4.903, 13.454], [2.063, 1.444, 7.872], [8.668, 9.082, 10.595], [3.98, 1.221, 5.924], [5.26, 0.381, 6.494], [0.76, 6.857, 7.568], [5.217, 0.581, 8.095], [10.128, 4.132, 6.005], [8.543, 2.496, 7.228], [6.962, 6.324, 8.047], [1.515, 7.2, 6.162], [6.756, 0.891, 6.089], [4.861, 9.972, 9.203], [1.733, 6.356, 11.208], [9.422, 2.518, 10.376], [8.338, 1.382, 12.881], [9.312, 0.175, 5.927], [2.802, 2.479, 11.432], [8.103, 5.509, 11.464], [1.771, 5.797, 9.704], [3.102, 7.544, 6.375], [0.178, 9.376, 12.254], [4.987, 1.324, 12.185], [2.591, 10.426, 12.324], [6.235, 9.433, 9.861], [10.407, 3.486, 13.036], [1.36, 10.253, 10.078], [10.348, 1.745, 9.294], [6.534, 5.478, 9.382], [5.632, 2.76, 12.586], [1.259, 4.335, 5.966], [4.125, 8.691, 8.51], [4.31, 3.541, 13.244], [7.865, 5.227, 7.182], [2.407, 1.551, 6.242], [8.833, 7.594, 12.841], [9.292, 6.094, 12.381], [0.943, 5.465, 8.389], [9.067, 4.085, 7.261], [7.726, 9.166, 9.264], [6.995, 2.208, 13.333], [0.387, 9.993, 7.791], [9.086, 9.077, 12.182], [9.584, 2.19, 13.609], [1.448, 0.438, 5.546], [8.599, 1.459, 11.283], [4.594, 9.876, 14.386], [7.754, 7.709, 8.48], [10.361, 3.375, 11.399], [8.077, 10.421, 8.246], [7.228, 4.544, 10.511], [2.828, 3.716, 12.533], [0.643, 8.482, 5.609], [5.111, 9.277, 6.17], [0.287, 9.986, 6.168], [4.492, 8.036, 7.053], [2.027, 2.975, 5.508], [0.948, 0.635, 8.793], [1.867, 4.512, 7.469], [2.646, 5.262, 12.019], [8.95, 10.082, 24.707], [5.237, 8.844, 17.03], [5.07, 10.075, 26.193], [6.042, 3.461, 16.884], [10.525, 1.236, 22.042], [11.138, 0.562, 17.543], [9.247, 1.169, 20.388], [2.592, 3.245, 20.874], [4.472, 6.841, 19.253], [5.292, 8.418, 22.071], [1.116, 1.32, 25.804], [7.738, 10.138, 20.684], [7.835, 1.333, 24.423], [9.495, 6.56, 22.546], [2.445, 9.345, 15.93], [6.367, 1.328, 25.817], [7.808, 3.132, 20.763], [3.708, 6.566, 24.712], [3.951, 10.18, 22.616], [2.261, 10.068, 26.231], [2.985, 1.217, 16.644], [5.07, 6.569, 26.194], [3.966, 6.629, 22.477], [2.262, 6.565, 26.231], [6.472, 4.845, 14.518], [7.515, 6.581, 26.245], [2.265, 3.066, 26.23], [6.512, 6.753, 22.123], [5.12, 4.825, 24.229], [1.118, 8.318, 25.808], [5.116, 1.323, 24.232], [1.117, 4.818, 25.807], [10.131, 2.216, 18.761], [3.218, 3.108, 18.692], [5.073, 3.077, 26.186], [2.089, 5.976, 18.66], [5.316, 4.834, 22.076], [2.908, 6.607, 20.647], [1.304, 10.032, 22.42], [10.345, 8.379, 22.075], [6.437, 3.114, 22.414], [10.502, 4.568, 22.146], [10.363, 1.332, 24.22], [6.632, 1.403, 20.54], [10.367, 8.326, 24.224], [5.12, 8.317, 24.235], [10.32, 10.081, 26.178], [6.367, 4.828, 25.819], [8.953, 6.581, 24.712], [9.134, 4.839, 20.766], [7.838, 8.329, 24.427], [7.516, 3.079, 26.239], [7.513, 10.079, 26.236], [9.227, 9.357, 16.175], [5.333, 1.418, 22.139], [9.178, 10.143, 22.501], [2.589, 1.318, 24.416], [10.321, 6.576, 26.186], [9.169, 2.901, 22.465], [8.951, 3.082, 24.708], [3.706, 10.069, 24.714], [0.75, 6.228, 16.251], [7.971, 6.44, 20.734], [6.66, 4.78, 20.544], [10.365, 4.83, 24.223], [2.594, 8.316, 24.422], [7.838, 4.835, 24.428], [2.59, 4.817, 24.417], [1.253, 2.825, 22.383], [10.323, 3.078, 26.18], [6.369, 8.325, 25.821], [3.706, 3.069, 24.709], [6.48, 10.078, 22.319], [8.867, 8.362, 20.699], [0.738, 3.359, 19.899], [5.104, 8.485, 15.187], [1.489, 3.458, 13.478], [3.339, 4.008, 16.039], [3.94, 3.121, 22.581], [1.708, 5.215, 21.495], [7.441, 6.856, 18.853], [2.0, 10.019, 17.403], [6.185, 8.77, 20.161], [0.961, 3.122, 17.164], [1.268, 0.831, 20.302], [6.581, 8.009, 14.538], [0.933, 8.536, 17.966], [2.656, 10.232, 21.047], [2.672, 2.9, 17.082], [3.723, 1.344, 20.792], [3.642, 8.589, 20.808], [0.767, 6.734, 17.836], [8.979, 1.562, 16.891], [3.1, 9.936, 18.726], [8.502, 3.143, 18.894], [6.692, 4.869, 16.194], [3.969, 7.268, 14.902], [3.948, 4.717, 20.608], [9.862, 6.25, 18.589], [1.24, 7.828, 20.813], [7.766, 10.057, 18.471], [8.189, 0.028, 16.809], [5.875, 6.336, 16.876], [8.344, 4.942, 16.52], [6.845, 0.176, 15.812], [5.838, 7.668, 18.458]]}, "run_times": ["melt and quench of 2 cells with the learned potential PET-MAD, 64 runs (178 atoms): 2,289 to 5,426 s each on 4 vCPUs (AMD EPYC, Intel Xeon).", "r²SCAN relaxation, 127 runs (178 atoms): 216 to 880 s each on 16 vCPUs (AMD EPYC, Intel Xeon).", "HSE06 single point, 4 runs (178 atoms): 954 to 1,669 s each on 16 vCPUs (AMD EPYC, Intel Xeon)."]}